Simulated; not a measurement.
{"formula": "Sn5W8O22", "space_group": "P6_3/m", "property": "point defect", "of": {"defect": "W vacancy", "site": ["W", "12i", 0.0561, 0.2225, 0.5599]}, "method": {"name": "r²SCAN supercell at one k-point, searched from several starting structures in PBEsol, corrected for its size, and set against HSE06's band edges", "program": "VASP 6.6.1, with our DFT code for the band edges and the permittivity, and pydefect 0.10.1 for the correction"}, "notes": ["O₂ is taken as no richer than at 1000 K and 1 bar, and all else is at 0 K.", "The remaining notes are on the crystal's structure and ground state.", "The gap in r²SCAN is typically 20 to 30% too narrow, by our tests."], "caution": "Some of these results are doubtful; see the notes after them.", "values": {"host_band_gap_eV": 2.36, "stable_charges": [4, 2, 0, -1, -2, -3, -4], "further_charges_may_be_stable": true, "transition_levels": [{"charges": "+4/+2", "above_valence_band_eV": 0.32, "below_conduction_band_eV": 2.04}, {"charges": "+2/0", "above_valence_band_eV": 0.75, "below_conduction_band_eV": 1.6}, {"charges": "0/-1", "above_valence_band_eV": 1.23, "below_conduction_band_eV": 1.13}, {"charges": "-1/-2", "above_valence_band_eV": 1.41, "below_conduction_band_eV": 0.95}, {"charges": "-2/-3", "above_valence_band_eV": 1.73, "below_conduction_band_eV": 0.63}, {"charges": "-3/-4", "above_valence_band_eV": 1.92, "below_conduction_band_eV": 0.44}], "formation_energy_with_fermi_level_at_valence_band_top_eV": {"+4": 3.01, "+3": 3.47, "+2": 3.64, "+1": 4.57, "0": 5.14, "-1": 6.37, "-2": 7.77, "-3": 9.5, "-4": 11.42}, "formation_energy_with_fermi_level_in_mid_gap_eV": 5.14, "growth_for_these_energies": {"favours_the_defect": "most", "chemical_potentials_from_elements_at_0_K_eV": {"W": -0.59}, "in_equilibrium_with": ["the phases into which the crystal would decompose, in its place", "solid W₁₇O₄₇ from the Materials Project", "solid W₁₈O₄₉ from the Materials Project"]}, "unpaired_electrons": {"+4": 0, "+2": 0, "0": 0, "-1": 1, "-2": 0, "-3": null, "-4": 0}, "capture_of_a_carrier": {"charge_before": -1, "captures": "hole", "zero_phonon_line_eV": 1.23, "relaxation_energy_eV": 0.47, "mean_phonon_energy_meV": 55, "huang_rhys_factor": 8.5, "classical_barrier_to_nonradiative_capture_eV": 0.31, "emission_peak_if_radiative_eV": 0.76, "emission_width_at_300_K_eV": 0.43}}, "structure": {"cell": {"a": 7.735, "c": 18.634}, "sites": [["Sn", "4f", "1/3", "2/3", 0.0681], ["Sn", "6h", 0.1153, 0.3109, 0.25], ["W", "4f", "1/3", "2/3", 0.6702], ["W", "12i", 0.0561, 0.2225, 0.5599], ["O", "2a", 0, 0, 0.25], ["O", "6h", 0.4656, 0.1657, 0.25], ["O", "12i", 0.0563, 0.2334, 0.1224], ["O", "12i", 0.1219, 0.465, 0.6246], ["O", "12i", 0.1336, 0.72, 0.0029]], "relaxed_in": "r²SCAN", "starting_structure": "a calculated one from the Open Quantum Materials Database"}, "ground_state": {"method": "r²SCAN", "program": "our DFT code", "energy_above_hull_meV_per_atom": 6, "magnetic_order": "none"}, "notes_on_the_results": {"notes": ["Charges from +4 to −4 were calculated, in a supercell of 210 atoms whose images lie 13.4 Å apart. There, at one mean-value k-point, away from Γ, VASP relaxed 29 defect structures with PBEsol, and then, with r²SCAN, the best at each charge that the defect held. A relaxation stops, often at its first step in the second functional, once it is predicted to gain under 4 meV more in the first or 8 meV in the second, and that gain is counted. One that runs out of steps may have up to 50 meV left. The size correction (after Kumagai and Oba) uses a static permittivity of 16 to 25 by axis. Of two sites it is on the one that is lowest at a charge of 0, by 5.08 eV in PBEsol. Its other charges were started only there, and on another site its levels may differ.", "Aligned by the mean electrostatic potential, HSE06's valence-band top lies 0.32 eV below r²SCAN's, and its conduction-band bottom 0.38 eV above r²SCAN's, whose gap is 1.66 eV with the supercell's settings. These values leave out spin–orbit coupling, which narrows the ground state's gap by 0.07 eV. Unless it is said below, a deep level stays put while those edges move, so its depth changes by that edge's shift.", "The level (+4/+2) takes more than one electron at once (negative U), and there the charge +3 lies 0.15 eV higher. The level (+2/0) takes more than one electron at once (negative U), and there the charge +1 lies 0.18 eV higher.", "At a charge of 0, its 5 nearest O (at first 1.96 to 2.07 Å away) move about 0.05 Å outwards. At a charge of −1, with one unpaired electron and 78% of the atoms' spin on five W, its 5 nearest O (at first 1.96 to 2.07 Å away) move about 0.1 Å outwards. At a charge of +2, its 5 nearest O (at first 1.96 to 2.07 Å away) move about 0.1 Å outwards. At a charge of −2, its 5 nearest O (at first 1.96 to 2.07 Å away) move about 0.15 Å outwards. At a charge of −3, with one unpaired electron and 61% of the atoms' spin on three W, one Sn atom nearby moves 1.0 Å towards the site, and then has 3 O at 2.04 to 2.26 Å.", "These energies put the crystal 6 meV per atom above its competing phases of other formulas, which is within the functional's error, so it is taken as level with them, which narrows the chemical potentials' range or fixes them.", "At a charge of −1 the defect can capture a hole from the valence-band top, which frees 1.23 eV. The atoms then move, by 2.7 amu^½ Å in mass-weighted distance, and give 0.47 eV to phonons, so the emission peaks at 0.76 eV. Of that relaxation, 0.11 eV is the correction for the cell's size, mostly for the ions' polarisation beyond it. The motion and its forces are only those within the cell. By the forces that set off that motion, the phonons' mean energy is 55 meV, and so the Huang–Rhys factor is 8.5. That makes the band 0.38 eV wide at half its height in the cold, and 0.43 eV at 300 K. The two states' parabolas cross 0.31 eV up, which is the classical barrier to capture without light. Any error in HSE06's gap passes into these energies. Stiff modes rule the phonons' mean energy, so the Huang–Rhys factor is a lower bound. In our tests in GaN, this method's emission peaks were 0.15 to 0.9 eV too low.", "The spin isn't settled, since with three unpaired electrons the charge of −3 lies only about 0.10 eV higher than with one.", "Two or more of the vacancy's holes can bond the anions around it in many ways, and the search began from few of those. In our tests on cations' vacancies a wider one lowered some states by over 1 eV, and changed the stable charges of 25 of 38, mostly by adding a positive one low in the gap. So at the charges that hold that many holes the energy may be too high, and a stable charge or a level may be missing or wrong. A separate search, for the crystal's doping limits, found this defect lower, with a formation energy at the valence-band top of 2.35 eV at a charge of +5, though perhaps on another site. So a stable charge or a level may be missing or wrong here.", "The level (+4/+2) lies inside r²SCAN's own valence band, and would leave the gap if it moved with that edge to HSE06's. The charges −1 and −3 are stable by 0.09 eV at most, which is within this method's error, so they may not all be stable. Its structure at a charge of +4 and −4 isn't described here, and may differ by bonds that are broken or made. Each charge's spin was chosen at a k-point that splits degenerate levels, and in PBEsol unless another came close there, so a higher one may be the true one. Only the nearest neighbours are listed, so longer bonds may be left out."], "on_the_method": {"known_error": "This sort of defect wasn't checked systematically, but donors' levels deeper than 0.1 eV were 0.4 eV from measured ones on average, and anion vacancies' 0.6 eV; formation energies were 0.5 eV off for Schottky and Frenkel pairs, nearly all in halides, and a like calculation of neutral oxygen vacancies was 0.8 eV off."}}, "run_times": {"this_property": ["Our DFT code, HSE06 single point with band energies (70 atoms, 9 k-points, bands at 1 k-point): 3.8 min on 32 vCPUs (AMD EPYC).", "Our DFT code, r²SCAN single point with band energies (70 atoms, 32 k-points, bands at 4 k-points): 19 s on 16 vCPUs (AMD EPYC).", "Our DFT code, r²SCAN DFPT Γ-point phonons, permittivity and Born charges with their ground state (70 atoms, 32 k-points, further k-points of its own for the field's response): 17 min on 16 vCPUs (AMD EPYC).", "pydefect, finite-size charge corrections, 36 runs: 2 to 4 s each on 4 vCPUs (AMD EPYC), summing to 1.8 min.", "Its runs, timed or not, include those on the perfect crystal, and any on an element, but not those behind its hull of competing phases."]}}